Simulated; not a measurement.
{"formula": "NbMoB", "space_group": "Cmcm", "property": "plasma frequency and Fermi velocity", "method": {"name": "r²SCAN", "program": "The DFT code and BoltzTraP2 26.3.1", "known_error": "In our tests on 28 metals, its plasma frequencies missed the measured ones by 13% in the median and were mostly too high, most of all in the magnets Fe and FeSn, at 1.7 and 2.6 times the measured."}, "notes": ["BoltzTraP2 interpolated the bands from 2985 irreducible k-points. The sums over the Fermi surface are at 300 K, without spin–orbit coupling. The plasma frequency is Drude's, unscreened. All electrons are taken to have one mean free path λ, which isn't calculated. Correlations that make electrons heavier are left out."], "values": {"plasma_frequency_eV": 4.52, "rms_fermi_velocity_1e5_m_per_s": 5.19, "resistivity_times_mean_free_path_1e-16_ohm_m2": 13.5, "lowest_plasma_frequency_eV": 4.37, "highest_plasma_frequency_eV": 4.64, "resistivity_times_mean_free_path_along_best_axis_1e-16_ohm_m2": 13.1, "resistivity_times_mean_free_path_along_worst_axis_1e-16_ohm_m2": 14.4}, "structure": {"cell": {"a": 3.256, "b": 14.957, "c": 3.169}, "sites": [["Nb", "4c", 0, 0.0865, 0.25], ["Mo", "4c", 0, 0.2988, 0.25], ["B", "4c", 0, 0.4661, 0.25]], "relaxed_in": "r²SCAN", "starting_structure": "a calculated one from the Alexandria database"}, "ground_state": {"method": "r²SCAN", "program": "dft", "energy_above_hull_meV_per_atom": 42, "magnetic_order": "none"}, "notes_on_the_results": {"notes": ["The plasma frequency is 4.64 eV along c, 4.56 along a and 4.37 along b, with a root mean square of 4.52. On their own k-mesh, these sums have 0.37 states per eV and atom at the Fermi level.", "The resistivity times λ is 13.1 × 10⁻¹⁶ Ω m² along c, 13.2 along a and 14.4 along b, with a harmonic mean of 13.5."]}, "run_times": {"this_property": ["r²SCAN single point with band energies, 4 runs (6 atoms, 540 k-points): from 11 s (bands at 192 k-points) to 19 s (bands at 320 k-points) on 4 vCPUs (AMD EPYC), summing to 64 s.", "r²SCAN single point with band energies, 4 runs (6 atoms, 540 k-points): from 8 s (bands at 440 k-points) to 12 s (bands at 1,493 k-points) on 16 vCPUs (AMD EPYC), summing to 40 s.", "BoltzTraP2, band interpolation and Boltzmann transport, 4 runs (6 atoms, 4 bands): from 6 s (192 irreducible k-points) to 60 s (2,985 irreducible k-points) on 4 vCPUs (AMD EPYC), summing to 82 s.", "Together these used 20 vCPU-minutes."]}}